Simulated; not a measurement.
{"formula": "Tl2InPaCl8", "space_group": "P2/m", "property": "effective masses", "method": {"name": "r²SCAN+rVV10 without spin–orbit coupling or phonons, as the bare bands' conductivity masses, averaged over each edge's carriers at 300 K", "program": "The DFT code and BoltzTraP2 26.3.1"}, "notes": ["A carrier's mass is the harmonic mean over directions.", "The distance to the next band is the least at one k-point, among the states within 0.1 eV of the edge.", "A density-of-states mass gives the effective density of states at 300 K, and can lie under the conductivity mass where a band isn't parabolic.", "Values are capped at 50 mₑ. A heavier mass is only rough, and the interpolation's noise can make it far too light.", "In reality an actinide's 5f bands are much changed by spin–orbit coupling and by correlation, which are left out, so the figures for any edge that is made of them are only a rough guide.", "Coordinates of k are in the reciprocal axes of the conventional cell.", "The remaining notes are on the crystal's structure and ground state.", "Few compounds of Pa have been made, so a missing competing phase is likelier than usual.", "Where empty 5f levels set the gap, that in r²SCAN+rVV10 can be far narrower than a hybrid functional's, and we haven't tested it against measurement.", "With spin–orbit coupling a gap in r²SCAN+rVV10 is usually too narrow, so it needn't be nearer the real one than the gap without."], "caution": "Some of these results are doubtful; see the notes after them.", "structure": {"cell": {"a": 7.411, "b": 9.556, "c": 5.759, "beta": 106.54}, "sites": [["Tl", "2i", 0, 0.2247, 0], ["In", "1g", 0.5, 0, 0.5], ["Pa", "1h", 0.5, 0.5, 0.5], ["Cl", "2m", 0.2542, 0, -0.0334], ["Cl", "2n", 0.2904, 0.5, 0.0676], ["Cl", "4o", 0.2854, 0.3015, 0.5678]], "relaxed_in": "r²SCAN+rVV10", "starting_structure": "a calculated one from the Alexandria database"}, "values": {"electron_mass_mₑ": "over 50", "electron_masses_by_direction_mₑ": {"along c": "over 50", "normal to the bc plane": "over 50", "along b": "over 50"}, "electron_mass_within_layers_mₑ": "over 50", "electron_density_of_states_mass_mₑ": 23, "effective_density_of_conduction_states_at_300_K_per_cm3": 2.7e+21, "conduction_bottom_at": "zone-boundary point k = (0.5, 0, −0.5)", "distance_to_the_next_conduction_band_eV": 0.19, "hole_mass_mₑ": 2.0, "hole_masses_by_direction_mₑ": {"at 4° from c": 0.85, "along b": 6.1, "at 4° from the normal to the bc plane": 6.1}, "hole_mass_within_layers_mₑ": 3.4, "hole_density_of_states_mass_mₑ": 2.5, "effective_density_of_valence_states_at_300_K_per_cm3": 1e+20, "valence_top_at": "zone-boundary point k = (0.5, 0.5, −0.5)", "distance_to_the_next_valence_band_eV": 0.4}, "ground_state": {"method": "r²SCAN+rVV10", "program": "dft", "energy_above_hull_meV_per_atom": 100, "magnetic_order": "none"}, "notes_on_the_results": {"notes": ["The conduction band comes within 0.02 eV of its bottom at the zone-boundary point k = (0.5, 0.5, −0.5) too.", "Electrons, whose edge lies at the zone-boundary point k = (0.5, 0, −0.5): 64 mₑ along c, 2100 normal to the bc plane and 9900 along b, with a harmonic mean of 190. Within the layers the mass runs from 260 mₑ along [101] to 9900 along b, with a harmonic mean of 510. Their band comes within 0.02 eV of that edge at the zone-boundary point k = (0.5, 0.5, −0.5), where the gap counts as direct. Their density-of-states mass, with all bands and valleys, is 22.6 mₑ. At the edge's own wavevector, the next band lies 0.28 eV higher. Among the states within 0.1 eV of the edge, that vertical distance falls to about 0.19 eV.", "The gap of these bands, 0.95 eV, is well under HSE06's with spin–orbit coupling, 1.82, so their edges may be other states than the real ones, or have other shapes.", "The remaining notes are on the crystal's structure and ground state.", "The crystal's relaxation moved far from the starting structure."], "on_the_method": {"known_error": "We have no test on bands as narrow as its electrons', whose masses depend strongly on the functional, and whose real carriers often hop as small polarons."}}, "run_times": {"this_property": ["r²SCAN+rVV10 single point with band energies, 5 runs (12 atoms, 60 k-points): from 6 s (bands at 52 k-points) to 40 s (bands at 162 k-points) on 16 vCPUs, summing to 78 s.", "BoltzTraP2, band interpolation and Boltzmann transport (12 atoms, 6 bands, 342 irreducible k-points): 4 s on 4 vCPUs (Intel Xeon).", "Together these used 21 vCPU-minutes."]}}